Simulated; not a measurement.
{"formula": "In2CrWO8", "space_group": "Cmmm", "property": "magnetocrystalline anisotropy and orbital moments", "method": {"name": "r²SCAN with spin–orbit coupling, in the projected form, by second variation", "program": "dft", "known_error": "Our tests hardly cover such a crystal, and so don't give its error. r²SCAN has no unique form for spins that can tilt. On 60 random magnets with small cells, in the DFT code but with older PAW data and coarser k-meshes, the spin–orbit part in its multicollinear form, which we trust less, differed from the projected form's by a median of 21%, and had the other sign for 6. In the projected form, second variation came within 10% of self-consistent runs for 56 of the 58 of those that had both."}, "notes": ["These values belong to the calculated collinear order, which may well not be the real one, and another order would have others.", "In the calculated order, spins are opposed in half of the Cr–Cr pairs at 4.77 Å and in all at 6.18 Å. The real crystal's pattern can be another.", "With so heavy an element, second variation can be a third off a self-consistent result.", "The anisotropy is for 0 K, and includes the dipolar energy. We haven't tested the orbital moments against measurements.", "An element's sites are numbered as they come in the structure.", "The remaining notes are on the crystal's structure and ground state.", "r²SCAN+U can choose the wrong magnetic order, or give one to a crystal that really has none."], "caution": "Some of these results are doubtful; see the notes after them.", "structure": {"cell": {"a": 6.615, "b": 6.87, "c": 6.182}, "sites": [["In", "4k", 0, 0, 0.2457], ["Cr", "2b", 0.5, 0, 0], ["W", "2c", 0.5, 0, 0.5], ["O", "4g", 0.2231, 0, 0], ["O", "4h", 0.2121, 0, 0.5], ["O", "8n", 0, 0.3202, 0.2596]], "relaxed_in": "r²SCAN+U (U = 1 eV on Cr and 3 eV on W)", "starting_structure": "a calculated one from the Alexandria database"}, "values": {"anisotropy_constant_MJ_per_m3": 0.15, "anisotropy_energy_meV_per_magnetic_atom": 0.13, "easy_axis": "[1 0.01 0]", "hard_axis": "[−0.01 1 0]", "direction_is_clear_of_the_known_error": null, "orbital_moments_μB": {"spins along [1 0.01 0]": {"Cr": -0.049, "O1": 0.004}, "spins along c": {"Cr": -0.023, "O1": 0.0}}}, "ground_state": {"method": "r²SCAN+U", "program": "dft", "energy_above_hull_meV_per_atom": 73, "magnetic_order": "antiferromagnetic"}, "notes_on_the_results": {"notes": ["These values may be far off, even in sign, since it is an insulator whose Cr has 2 of one spin's d orbitals, and none of the other's, over 80% full.", "Spin–orbit coupling is added to the collinear state by second variation. In r²SCAN the spin moments within atomic spheres are Cr ±1.71, O1 ±0.07 μB. This calculation leaves out the U, so its moments and gap differ from the ground state's. Without spin–orbit coupling, and on a rough k-mesh, the gap is about 0.7 eV.", "The easiest direction comes out as [1 0.01 0]. Spins along c cost 0.132 meV per magnetic atom more, and along [−0.01 1 0], the hardest, 0.184. The barrier between the first two is K = 0.150 MJ/m³. In our tests on insulators semilocal functionals have missed by as much as this K, so which direction is easiest is in some doubt. The order has less symmetry than the crystal, and this is for the domain whose spins are reversed by the shortest step along [1 −1 0] and kept by that along [110].", "In meV per magnetic atom, the energy along c less that along [1 0.01 0] is made of +0.137 from spin–orbit coupling in second variation and −0.005 from the dipolar fields between the atoms (without a sample's shape). Half the change in each element's spin–orbit energy is In −0.025, Cr +0.104, W +0.030, O +0.025. That splits what two elements cause together equally between them, and would add up to the first part if second order were exact.", "Orbital moments are means over a site's atoms, projected on orthogonalised (Löwdin) atomic orbitals, in second variation, and positive where parallel to the atom's spin.", "The dipolar part is summed over the spin density of the run without spin–orbit coupling. It leaves out each atom's field on itself, taking an atom to be all the points that lie nearest to it. With touching spheres as the atoms, it would be −0.009 meV per magnetic atom, in place of −0.005.", "In its projected form, r²SCAN sees the spin density only along the direction that is being tested, so a tilt of the spins away from that direction has no exchange field.", "The finest k-mesh has 432 points, with a smearing of 0.05 eV. The directions are compared by their free energies at that smearing. The PAW data and the cutoff, of 594 eV, are the defaults of the DFT code.", "The remaining notes are on the crystal's structure and ground state.", "In our tests on oxides of tetravalent or pentavalent Cr, so narrow a gap in r²SCAN with a U was typically a quarter of HSE06's. So it may be several times too narrow, though the only one that we could set against measurement was too wide."]}, "run_times": {"this_property": ["r²SCAN single point (24 atoms, 54 k-points, spin-polarised): 1.7 min on 4 vCPUs (Intel Xeon).", "NumPy and SciPy, dipolar sum over the spin density: 47 s on 4 vCPUs (Intel Xeon).", "r²SCAN single point with force-theorem magnetic anisotropy, continued from the converged state (24 atoms, 54 k-points, 432-point k-mesh for the non-self-consistent bands, spin-polarised): 14 min on 4 vCPUs (Intel Xeon).", "Together these used 67 vCPU-minutes."]}}